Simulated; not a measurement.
{"material": "amorphous Si₀.₅Ta₀.₅O₁.₉₃N₀.₂₁ on 4H-SiC", "family": "amorphous insulators on GaN and silicon carbide", "design": {"channel": "4H-SiC", "host": "Ta", "guest": "Si", "share": 0.5, "nitrogen": 0.1}, "what": "one cell of amorphous Si₀.₅Ta₀.₅O₁.₉₃N₀.₂₁", "formula": "Ta17N7O66Si17", "method": "Quenched from the melt with the learned potential PET-MAD, which also gave the vibrations, and relaxed with its cell in r²SCAN (our DFT code). The gap with vibrations is from one snapshot, so its difference from the gap at rest is noisy. A gap is at Γ. It passes over one filled level for every 20 anions, and up to as many empty ones that are spread over fewer than ten atoms. The optical permittivity is from r²SCAN in VASP.", "check_against_measurements": {"summary": "Barriers for holes were compared with 18 photoemission values from three groups, mostly of simple oxides on GaN. A change of insulator within one group's values was 0.63 eV off, against 1.03 eV for predicting no change, but among the metal oxides alone it was hardly better than predicting no change. Barriers for electrons failed the same check (1.6 eV off, no better than no change), and oxynitrides, the interface's own dipole and the other properties are unchecked.", "properties": {"barrier for holes": {"bar": "missed, with an error in a change of 0.63 eV, where 0.5 was allowed and predicting no change gives 1.03", "least_change_taken_as_resolved": "0.65 eV"}}, "failed": {"barrier for electrons": "an error in a change of 1.63 eV, against a bar of 0.50 and 1.60 for predicting no change"}}, "known_limit": "Against 12 measured cases on GaN and SiC, ten of this method's conduction edges were within about 0.8 eV, as often high as low. MgO's was about 3 eV too low, and that of an oxide of Al and Ti 1.5 eV too high. So a change in the barrier for electrons between insulators was no better than predicting none.", "caveats": ["By our own rule, a cell is partly crystallised if its cations' strongest Bragg peak is over half a perfect crystal's. Glassy ones have 0.15 to 0.4 of it, and some lie between.", "The hybrid's gaps of these glasses can miss those of real films by about 2 eV either way. Silica's is 9.9 eV against a measured 8.9 (Afanas'ev and Stesmans, 2000), and MgO's barriers on GaN are 2.3 eV for holes and 0.1 for electrons, against a measured 1.2 and 2.8 (Supardan and colleagues, 2019)."], "quench_ps": 13.8, "partly_crystallised": false, "density_g_cm3": 4.741, "optical_permittivity_zz": 3.107, "gap_ev": {"r2scan": 3.691, "hse06": 4.657, "dielectric_dependent_pbe0": 6.047, "dielectric_dependent_pbe0_with_vibrations": 5.803}, "cations": {"Si": {"anions_around": 4.0, "median_bond_angstrom": 1.624}, "Ta": {"anions_around": 5.118, "median_bond_angstrom": 1.931}}, "largest_force_left_ev_angstrom": 0.041, "structure_from_learned_potential": {"lattice_angstrom": [[11.776, 0.0, 0.0], [0.0, 11.776, 0.0], [0.0, 0.0, 11.776]], "sites_fractional": [["Ta", 0.0785, 0.9235, 0.7372], ["Ta", 0.0954, 0.5071, 0.4791], ["Si", 0.2106, 0.617, 0.0976], ["O", 0.2753, 0.3701, 0.9136], ["O", 0.4592, 0.6454, 0.4995], ["Ta", 0.3946, 0.2587, 0.9643], ["O", 0.9603, 0.393, 0.2059], ["Ta", 0.3345, 0.6395, 0.4009], ["N", 0.3315, 0.9275, 0.1924], ["O", 0.8282, 0.4589, 0.0356], ["O", 0.082, 0.8525, 0.8998], ["O", 0.7422, 0.5067, 0.7984], ["O", 0.6731, 0.7609, 0.508], ["O", 0.5242, 0.7414, 0.0515], ["N", 0.0762, 0.8916, 0.1351], ["O", 0.7879, 0.1723, 0.5399], ["O", 0.121, 0.5188, 0.1326], ["O", 0.0274, 0.8435, 0.3386], ["O", 0.953, 0.6378, 0.9626], ["Ta", 0.4728, 0.8278, 0.1805], ["O", 0.7082, 0.9704, 0.5355], ["Si", 0.1485, 0.1202, 0.9124], ["O", 0.5059, 0.3913, 0.9721], ["N", 0.3816, 0.3405, 0.1525], ["O", 0.313, 0.9056, 0.6198], ["O", 0.4343, 0.9414, 0.8184], ["Ta", 0.6418, 0.4296, 0.331], ["Ta", 0.4564, 0.4715, 0.0961], ["O", 0.6292, 0.5958, 0.6358], ["Si", 0.0074, 0.5217, 0.2106], ["Si", 0.0192, 0.9193, 0.0057], ["O", 0.2649, 0.1523, 0.9791], ["O", 0.6755, 0.0987, 0.358], ["O", 0.1183, 0.769, 0.7215], ["O", 0.6725, 0.8472, 0.9278], ["O", 0.1537, 0.5458, 0.8111], ["Si", 0.7333, 0.292, 0.5755], ["O", 0.3763, 0.0081, 0.4203], ["O", 0.5082, 0.3463, 0.3497], ["Ta", 0.1835, 0.8506, 0.2435], ["Si", 0.4335, 0.9384, 0.6771], ["O", 0.645, 0.5705, 0.4071], ["O", 0.8898, 0.8816, 0.9769], ["O", 0.0887, 0.9453, 0.5737], ["Si", 0.6104, 0.0593, 0.2423], ["Si", 0.6295, 0.7225, 0.9632], ["O", 0.7326, 0.6586, 0.0284], ["Si", 0.8114, 0.1123, 0.0854], ["O", 0.9084, 0.6092, 0.1716], ["N", 0.4479, 0.2419, 0.8066], ["Si", 0.3797, 0.3542, 0.2965], ["O", 0.2322, 0.1212, 0.5449], ["O", 0.8869, 0.0296, 0.404], ["O", 0.4694, 0.0704, 0.6612], ["O", 0.3412, 0.4864, 0.3333], ["Ta", 0.7855, 0.9397, 0.8578], ["Ta", 0.264, 0.2703, 0.5363], ["O", 0.7074, 0.3586, 0.458], ["O", 0.4375, 0.7194, 0.2885], ["O", 0.2511, 0.8079, 0.409], ["N", 0.1619, 0.0228, 0.3285], ["O", 0.5325, 0.856, 0.6328], ["O", 0.0536, 0.0526, 0.9853], ["Ta", 0.1498, 0.3812, 0.8176], ["O", 0.4873, 0.1243, 0.9817], ["Ta", 0.0702, 0.6777, 0.853], ["Si", 0.6157, 0.5488, 0.764], ["N", 0.219, 0.6001, 0.5073], ["O", 0.8587, 0.2406, 0.0808], ["O", 0.8252, 0.3624, 0.6445], ["O", 0.9824, 0.412, 0.8238], ["O", 0.4065, 0.3218, 0.5904], ["Ta", 0.2246, 0.95, 0.4904], ["O", 0.941, 0.6385, 0.7544], ["Si", 0.6688, 0.8603, 0.6047], ["Si", 0.8528, 0.5958, 0.0438], ["O", 0.195, 0.3309, 0.6741], ["Si", 0.4978, 0.325, 0.6982], ["N", 0.586, 0.9191, 0.2315], ["Si", 0.8463, 0.3638, 0.1333], ["O", 0.0367, 0.5555, 0.3401], ["O", 0.1717, 0.6834, 0.9882], ["O", 0.2191, 0.6921, 0.2179], ["O", 0.8014, 0.0715, 0.9571], ["Ta", 0.993, 0.9872, 0.2922], ["O", 0.5812, 0.6435, 0.859], ["O", 0.5689, 0.5092, 0.1988], ["Ta", 0.5162, 0.0832, 0.8245], ["O", 0.0941, 0.2382, 0.8709], ["O", 0.1497, 0.3581, 0.4593], ["O", 0.1718, 0.0405, 0.799], ["O", 0.7437, 0.3674, 0.2254], ["O", 0.6171, 0.2776, 0.6481], ["O", 0.744, 0.8503, 0.7178], ["O", 0.3143, 0.2473, 0.3615], ["Si", 0.7628, 0.0661, 0.4585], ["O", 0.898, 0.0417, 0.1706], ["O", 0.5183, 0.4516, 0.749], ["Si", 0.5998, 0.6462, 0.5125], ["O", 0.4826, 0.1209, 0.2404], ["O", 0.6855, 0.1113, 0.1403], ["O", 0.9837, 0.5051, 0.5877], ["Ta", 0.8885, 0.4887, 0.7281], ["O", 0.6664, 0.0495, 0.8018], ["O", 0.3395, 0.5775, 0.076], ["Ta", 0.3377, 0.0669, 0.2862], ["O", 0.9298, 0.9609, 0.7656]]}, "structure_after_r2scan": {"lattice_angstrom": [[11.528, -0.344, 0.077], [-0.344, 12.1, -0.318], [0.077, -0.318, 11.84]], "sites_fractional": [["Ta", 0.079, 0.9129, 0.7446], ["Ta", 0.1087, 0.5205, 0.4791], ["Si", 0.2072, 0.6168, 0.0897], ["O", 0.2813, 0.3701, 0.9037], ["O", 0.5001, 0.5935, 0.5063], ["Ta", 0.4023, 0.2702, 0.9549], ["O", 0.9422, 0.4029, 0.2087], ["Ta", 0.3787, 0.6039, 0.4059], ["N", 0.3254, 0.9171, 0.2005], ["O", 0.8416, 0.4704, 0.0273], ["O", 0.0862, 0.8511, 0.9073], ["O", 0.7409, 0.4762, 0.8037], ["O", 0.6799, 0.7491, 0.5164], ["O", 0.5199, 0.7256, 0.0641], ["N", 0.06, 0.9024, 0.1409], ["O", 0.7802, 0.1677, 0.5468], ["O", 0.1063, 0.5241, 0.1215], ["O", 0.0072, 0.8596, 0.3348], ["O", 0.964, 0.6604, 0.9825], ["Ta", 0.4598, 0.8178, 0.1913], ["O", 0.7186, 0.9584, 0.5358], ["Si", 0.1482, 0.1233, 0.9091], ["O", 0.5112, 0.412, 0.9761], ["N", 0.3887, 0.3353, 0.1462], ["O", 0.3022, 0.9217, 0.6176], ["O", 0.4324, 0.9546, 0.8066], ["Ta", 0.651, 0.4222, 0.3269], ["Ta", 0.4578, 0.4759, 0.1093], ["O", 0.6725, 0.5889, 0.65], ["Si", 0.0011, 0.5276, 0.2149], ["Si", 0.0184, 0.9227, 0.0083], ["O", 0.2696, 0.1632, 0.9703], ["O", 0.6579, 0.0823, 0.3729], ["O", 0.1174, 0.7605, 0.7265], ["O", 0.6658, 0.8392, 0.9379], ["O", 0.1417, 0.5353, 0.8203], ["Si", 0.7358, 0.2907, 0.5508], ["O", 0.3672, 0.0156, 0.4266], ["O", 0.5104, 0.3407, 0.3494], ["Ta", 0.1655, 0.8474, 0.2467], ["Si", 0.4326, 0.9476, 0.6658], ["O", 0.6994, 0.5477, 0.4234], ["O", 0.8846, 0.885, 0.9796], ["O", 0.0728, 0.9403, 0.5866], ["Si", 0.6038, 0.059, 0.2478], ["Si", 0.6305, 0.7158, 0.9751], ["O", 0.7353, 0.6608, 0.0397], ["Si", 0.8124, 0.1232, 0.0893], ["O", 0.9043, 0.6137, 0.1846], ["N", 0.4625, 0.2488, 0.7981], ["Si", 0.383, 0.3379, 0.2901], ["O", 0.2052, 0.1326, 0.5414], ["O", 0.8803, 0.0397, 0.3963], ["O", 0.4837, 0.074, 0.6523], ["O", 0.3396, 0.4633, 0.3301], ["Ta", 0.7788, 0.935, 0.8654], ["Ta", 0.2522, 0.2758, 0.5299], ["O", 0.7213, 0.3262, 0.4212], ["O", 0.4261, 0.7245, 0.3169], ["O", 0.2085, 0.8335, 0.4076], ["N", 0.1572, 0.0333, 0.3264], ["O", 0.5221, 0.8591, 0.616], ["O", 0.0585, 0.0526, 0.9868], ["Ta", 0.1454, 0.3753, 0.8183], ["O", 0.4958, 0.145, 0.9716], ["Ta", 0.0756, 0.6761, 0.858], ["Si", 0.627, 0.5387, 0.7698], ["N", 0.2467, 0.613, 0.4957], ["O", 0.8507, 0.2512, 0.0636], ["O", 0.8301, 0.3782, 0.6058], ["O", 0.9715, 0.3904, 0.8068], ["O", 0.4001, 0.3193, 0.5853], ["Ta", 0.2068, 0.9635, 0.4972], ["O", 0.9338, 0.6254, 0.7773], ["Si", 0.6643, 0.8567, 0.6037], ["Si", 0.8583, 0.606, 0.0528], ["O", 0.1884, 0.3332, 0.6722], ["Si", 0.4981, 0.3284, 0.6873], ["N", 0.5739, 0.92, 0.2232], ["Si", 0.8398, 0.373, 0.1166], ["O", 0.0439, 0.5571, 0.3425], ["O", 0.1948, 0.6798, 0.9773], ["O", 0.2056, 0.7038, 0.1996], ["O", 0.7939, 0.065, 0.9668], ["Ta", 0.9902, 0.9989, 0.2824], ["O", 0.5944, 0.6329, 0.8658], ["O", 0.5556, 0.5203, 0.2317], ["Ta", 0.5244, 0.0923, 0.817], ["O", 0.0908, 0.2338, 0.871], ["O", 0.1508, 0.3728, 0.4606], ["O", 0.1715, 0.0399, 0.7975], ["O", 0.7197, 0.3769, 0.1905], ["O", 0.6161, 0.2955, 0.6225], ["O", 0.7269, 0.8497, 0.7229], ["O", 0.3073, 0.2404, 0.3552], ["Si", 0.758, 0.06, 0.4618], ["O", 0.9087, 0.0743, 0.1689], ["O", 0.5149, 0.4567, 0.7367], ["Si", 0.6406, 0.6216, 0.5248], ["O", 0.4794, 0.1189, 0.241], ["O", 0.6899, 0.117, 0.1577], ["O", 0.0061, 0.5227, 0.5968], ["Ta", 0.8887, 0.4793, 0.7247], ["O", 0.6729, 0.0478, 0.8028], ["O", 0.333, 0.5656, 0.0935], ["Ta", 0.3297, 0.0614, 0.2915], ["O", 0.9289, 0.9461, 0.7771]]}, "run_times": ["r²SCAN and HSE06 on the channel's crystal in our DFT code (8 atoms): 8 s on 16 vCPUs (Intel Xeon).", "melt, quench and vibrations of the glass with PET-MAD, 6 runs (107 atoms): 2,102 to 2,209 s each on 4 vCPUs (AMD EPYC).", "r²SCAN relaxation of the glass in our DFT code, 6 runs (107 atoms): 176 to 230 s each on 16 vCPUs (AMD EPYC, Intel Xeon).", "levels of the glass in our DFT code, once with HSE06 and twice with dielectric-dependent PBE0, 6 runs (107 atoms): 232 to 495 s each on 16 vCPUs (AMD EPYC, Intel Xeon).", "melt and quench of the insulator on the channel with PET-MAD, 10 runs (280 atoms): 1,139 to 3,876 s each on 16 vCPUs (AMD EPYC).", "r²SCAN relaxation of the stack in our DFT code, 10 runs (376 atoms): 168 to 391 s each on 16 vCPUs (AMD EPYC)."]}